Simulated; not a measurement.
{"series": "Defects on In's site in InP, at a charge of +2, as scatterers of heat", "what_changes": "the guest", "about": "These values are gathered from the members' own records, and the series may have further members that aren't given here. A pair of members is compared in the methods that have both. The methods disagree on it if two put it in opposite orders, each by more than any stated margin, and it's otherwise too close to tell if one is within that margin. Signs are counted likewise. A percentage is null where the mean size is within the margin. Agreement between methods doesn't show that they're right.", "quantities": [{"quantity": "the thermal resistivity that 1e20 defects per cm³ add at 300 K, in m K/kW", "methods_and_checks": ["Each value is from VASP's force constants in that method, our T-matrix for one defect, and phono3py's Boltzmann equation, with our own sum over the three lowest branches. HSE06 and PBEsol take part of their force constants from r²SCAN, so the three aren't independent. Scattering by free carriers is left out, and for dopants that give them the measured added resistivity is typically four times r²SCAN's. For other impurities r²SCAN's is typically off by a factor of 1.6, either way. Both missed our pass mark of 1.5. Defects nearly always lower the conductivity, so the tally of signs says little here."], "members": [{"member": "As", "r²SCAN": 14.7, "HSE06": 13.7, "PBEsol": 15.5}, {"member": "Nb", "r²SCAN": 23.6, "HSE06": 24.6, "PBEsol": 29.0}, {"member": "Sb", "r²SCAN": 8.93, "HSE06": 8.26, "PBEsol": 9.96}, {"member": "Ta", "r²SCAN": 24.5, "HSE06": 25.7, "PBEsol": 29.4}], "agreement": {"all methods": {"on_each_member's_sign": {"agree": 4, "disagree": 0}, "on_each_pair's_order": {"agree": 6, "disagree": 0}}, "HSE06 against r²SCAN": {"on_each_member's_sign": {"agree": 4, "disagree": 0}, "on_each_pair's_order": {"agree": 6, "disagree": 0}, "mean_difference": 0.132, "mean_absolute_difference_as_percent_of_the_mean_size": 5.4, "mean_absolute_difference_in_changes_between_members_as_percent_of_their_mean_size": 14.9}, "PBEsol against r²SCAN": {"on_each_member's_sign": {"agree": 4, "disagree": 0}, "on_each_pair's_order": {"agree": 6, "disagree": 0}, "mean_difference": 3.03, "mean_absolute_difference_as_percent_of_the_mean_size": 16.9, "mean_absolute_difference_in_changes_between_members_as_percent_of_their_mean_size": 31.8}}}, {"quantity": "the fall in the conductivity, as a mean over directions, at 300 K with 1e20 defects per cm³, in per cent", "methods_and_checks": ["Each value is from VASP's force constants in that method, our T-matrix for one defect, and phono3py's Boltzmann equation, with our own sum over the three lowest branches. HSE06 and PBEsol take part of their force constants from r²SCAN, so the three aren't independent. Scattering by free carriers is left out, and for dopants that give them the measured added resistivity is typically four times r²SCAN's. For other impurities r²SCAN's is typically off by a factor of 1.6, either way. Both missed our pass mark of 1.5. Defects nearly always lower the conductivity, so the tally of signs says little here."], "members": [{"member": "As", "r²SCAN": 48.3, "HSE06": 49.0, "PBEsol": 44.8}, {"member": "Nb", "r²SCAN": 60.0, "HSE06": 63.3, "PBEsol": 60.3}, {"member": "Sb", "r²SCAN": 36.2, "HSE06": 36.7, "PBEsol": 34.3}, {"member": "Ta", "r²SCAN": 60.9, "HSE06": 64.3, "PBEsol": 60.6}], "agreement": {"margin": 1.0, "all methods": {"on_each_member's_sign": {"agree": 4, "disagree": 0}, "on_each_pair's_order": {"agree": 5, "disagree": 0, "too_close_to_tell": 1}}, "HSE06 against r²SCAN": {"on_each_member's_sign": {"agree": 4, "disagree": 0}, "on_each_pair's_order": {"agree": 5, "disagree": 0, "too_close_to_tell": 1}, "mean_difference": 1.97, "mean_absolute_difference_as_percent_of_the_mean_size": 3.8, "mean_absolute_difference_in_changes_between_members_as_percent_of_their_mean_size": 13.2}, "PBEsol against r²SCAN": {"on_each_member's_sign": {"agree": 4, "disagree": 0}, "on_each_pair's_order": {"agree": 5, "disagree": 0, "too_close_to_tell": 1}, "mean_difference": -1.35, "mean_absolute_difference_as_percent_of_the_mean_size": 2.9, "mean_absolute_difference_in_changes_between_members_as_percent_of_their_mean_size": 15.2}}}, {"quantity": "the guest's mean stiffness against being moved alone, as a change in per cent from that of the atom that it replaces", "methods_and_checks": ["Each value is from VASP's force constants in that method, our T-matrix for one defect, and phono3py's Boltzmann equation, with our own sum over the three lowest branches. HSE06 and PBEsol take part of their force constants from r²SCAN, so the three aren't independent. Scattering by free carriers is left out, and for dopants that give them the measured added resistivity is typically four times r²SCAN's. For other impurities r²SCAN's is typically off by a factor of 1.6, either way. Both missed our pass mark of 1.5."], "members": [{"member": "As", "r²SCAN": 19.0, "HSE06": 29.0, "PBEsol": 19.0}, {"member": "Nb", "r²SCAN": 80.0, "HSE06": 78.0, "PBEsol": 83.0}, {"member": "Sb", "r²SCAN": 26.0, "HSE06": 34.0, "PBEsol": 25.0}, {"member": "Ta", "r²SCAN": 99.0, "HSE06": 96.0, "PBEsol": 102.0}], "agreement": {"margin": 2.0, "all methods": {"on_each_member's_sign": {"agree": 4, "disagree": 0}, "on_each_pair's_order": {"agree": 6, "disagree": 0}}, "HSE06 against r²SCAN": {"on_each_member's_sign": {"agree": 4, "disagree": 0}, "on_each_pair's_order": {"agree": 6, "disagree": 0}, "mean_difference": 3.25, "mean_absolute_difference_as_percent_of_the_mean_size": 10.3, "mean_absolute_difference_in_changes_between_members_as_percent_of_their_mean_size": 16.7}, "PBEsol against r²SCAN": {"on_each_member's_sign": {"agree": 4, "disagree": 0}, "on_each_pair's_order": {"agree": 6, "disagree": 0}, "mean_difference": 1.25, "mean_absolute_difference_as_percent_of_the_mean_size": 3.1, "mean_absolute_difference_in_changes_between_members_as_percent_of_their_mean_size": 5.1}}}]}